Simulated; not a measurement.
{"formula": "Eu2Pt4AlSi3", "space_group": "P-4m2", "property": "orbital make-up of the electronic states", "method": {"name": "r²SCAN, with Löwdin's projections of the states", "program": "our DFT code", "known_error": "In our tests on 61 crystals, our DFT code and VASP agreed within 0.05 eV on a centre and 1 point on a share nine times in ten, but another choice of orbitals often changes a share by 10 to 60% of itself, and typically moves a centre by 0.1 eV, or by 0.3 for an early metal's d and 0.7 for a metal's p."}, "notes": ["Our DFT code projects the states on free atoms' orbitals, made orthogonal by Löwdin's method, and our own script averages over energy, so counts and shares are approximate.", "A shell's centre is the mean energy of the middle 80% of its filled states, over all its element's atoms, and its marks are the means around their 10% and 90% points. Its count includes its share of the bonds, so a formally empty shell has one too.", "Energies are from the Fermi level, and states are counted down to −12 eV, or −17 for Eu 5d, Al 3p and Si 3p. A shell may have gaps between its marks, so its centre is a mean and needn't be a level. Weight in a distant band can pull a mark far out, and the centre too.", "Densities of states are of both spins, and are converged to about 5%, except beside narrow peaks and in dips. Those at the Fermi level are averaged over about 0.1 eV, so beside a steep edge they take in its tail.", "The rest of the states lies in shells that aren't named, such as most elements' outer s, or in no orbital, as between the atoms. Most metals' empty p shells aren't projected on, so their neighbours' counts and shares take in part of that weight.", "The d shell of Eu is wide enough to take in part of the neighbours' states, so its weight in the filled states and at the Fermi level can be too high.", "These states are calculated without spin–orbit coupling, which would split Eu 4f and Pt 5d.", "The remaining notes are on the crystal's structure and ground state.", "r²SCAN puts Eu's filled 4f levels too high, which narrows the gap of a compound of divalent Eu or closes it, and its volume can be 5% too small. It also binds trivalent Eu too weakly, by about 0.6 eV for each Eu atom beyond its usual error, in our test against measurement.", "r²SCAN can choose the wrong magnetic order in a metal."], "caution": "The crystal's structure or ground state is in some doubt; see the notes after the results.", "values": {"filled_shells": {"Eu 5d": {"electrons_per_atom": 1.9, "centre_eV": -3.43, "lower_mark_eV": -8.8, "upper_mark_eV": -0.3}, "Eu 4f": {"electrons_per_atom": 6.7, "centre_eV": -0.32, "lower_mark_eV": -0.5, "upper_mark_eV": -0.2}, "Pt 5d": {"electrons_per_atom": 9.0, "centre_eV": -4.16, "lower_mark_eV": -6.0, "upper_mark_eV": -2.1}, "Al 3p": {"electrons_per_atom": 2.0, "centre_eV": -3.79, "lower_mark_eV": -8.6, "upper_mark_eV": -0.4}, "Si 3p": {"electrons_per_atom": 2.8, "centre_eV": -3.96, "lower_mark_eV": -6.6, "upper_mark_eV": -0.6}}, "states_at_the_fermi_level_per_eV_per_atom": 0.76, "mean_states_per_eV_per_atom_in_ranges_from_the_fermi_level": {"−1.5 to 0 eV": 1.34, "−0.3 to 0 eV": 2.47, "0 to 0.3 eV": 0.53, "0 to 1.5 eV": 0.39}, "shares_at_the_fermi_level_percent": {"Eu 4f": 42, "Pt 5d": 17, "Si 3p": 15, "Eu 5d": 13, "Al 3p": 6, "the rest": 8}, "states_at_the_fermi_level_per_eV_per_atom_of_its_element": {"Eu 5d": 0.49, "Eu 4f": 1.61, "Pt 5d": 0.32, "Al 3p": 0.45, "Si 3p": 0.38}}, "structure": {"cell": {"a": 4.228, "c": 10.086}, "sites": [["Eu", "2g", 0, 0.5, 0.2506], ["Pt", "1a", 0, 0, 0], ["Pt", "1b", 0.5, 0.5, 0], ["Pt", "2g", 0, 0.5, 0.632], ["Al", "1c", 0.5, 0.5, 0.5], ["Si", "1d", 0, 0, 0.5], ["Si", "2g", 0, 0.5, 0.871]], "relaxed_in": "r²SCAN", "starting_structure": "a guess, made by putting other elements into another crystal's structure, and relaxing or resizing it with learned potentials"}, "ground_state": {"method": "r²SCAN", "program": "our DFT code", "energy_above_hull_meV_per_atom": 5, "magnetic_order": "antiferromagnetic"}, "notes_on_the_results": {"notes": ["Within 1.5 eV of the Fermi level the density of states, per eV and atom and averaged over about 0.1 eV, is highest (4.56) at −0.35 eV. It stays above half of that from −0.47 to −0.12 eV. Within 1.5 eV of the Fermi level it is lowest (0.25) at the upper end of that range.", "The remaining notes are on the crystal's structure and ground state.", "Spin–orbit coupling takes the ground state's density of states at the Fermi level from 0.76 to 0.96 per eV per atom. So large a change may come from a sharp peak, and is then unreliable."]}, "run_times": {"this_property": ["Our DFT code, r²SCAN single point with density of states (20 atoms, 144 k-points, 847-point k-mesh for the density of states, spin-polarised): 6.2 min on 16 vCPUs (Intel Xeon)."]}}